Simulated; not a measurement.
{"formula": "Ti3VC2Sb2", "space_group": "P3m1", "property": "electric field gradients and quadrupole couplings", "method": {"name": "r²SCAN", "program": "dft", "known_error": "In our tests on 74 crystals, 83 quadrupole couplings of various elements lay typically 10% from the measured ones, and within 25% four times in five, though small ones can be far off."}, "notes": ["The gradients are for atoms at rest. Vzz is the tensor's principal value of largest size. A coupling is the size of eQVzz/h, for the isotope's tabulated quadrupole moment Q (Stone, IAEA, INDC(NDS)-0833, 2021). A site's number counts its element's sites in the structure's order.", "Spin–orbit coupling is left out, which can move the gradients at and beside Sb. In our tests it moved some heavy elements' by next to nothing, and Bi's in Bi₂Se₃ by over half."], "caution": "Some of these results are doubtful; see the notes after them.", "values": {"sites": {"Ti1": {"Vzz_1e21_V_per_m2": 2.34, "asymmetry": 0.0, "isotope": "49Ti", "quadrupole_coupling_size_MHz": 14.0, "highest_NQR_line_MHz": 3.0}, "Ti2": {"Vzz_1e21_V_per_m2": 1.84, "asymmetry": 0.0, "isotope": "49Ti", "quadrupole_coupling_size_MHz": 11.0, "highest_NQR_line_MHz": 2.36}, "Ti3": {"Vzz_1e21_V_per_m2": 1.96, "asymmetry": 0.0, "isotope": "49Ti", "quadrupole_coupling_size_MHz": 11.7, "highest_NQR_line_MHz": 2.51}, "V": {"Vzz_1e21_V_per_m2": 0.57, "asymmetry": 0.0, "isotope": "51V", "quadrupole_coupling_size_MHz": 0.718, "highest_NQR_line_MHz": 0.154}, "C1": {"Vzz_1e21_V_per_m2": 0.14, "asymmetry": 0.0}, "C2": {"Vzz_1e21_V_per_m2": 0.14, "asymmetry": 0.0}, "Sb1": {"Vzz_1e21_V_per_m2": -23.1, "asymmetry": 0.0, "Vzz_axis": "along c", "isotope": "121Sb", "quadrupole_coupling_size_MHz": 303, "highest_NQR_line_MHz": 90.9}, "Sb2": {"Vzz_1e21_V_per_m2": -26.8, "asymmetry": 0.0, "Vzz_axis": "along c", "isotope": "121Sb", "quadrupole_coupling_size_MHz": 351, "highest_NQR_line_MHz": 105}}}, "structure": {"cell": {"a": 3.234, "c": 12.841}, "sites": [["Ti", "1a", 0, 0, 0], ["Ti", "1a", 0, 0, 0.3449], ["Ti", "1b", "1/3", "2/3", 0.514], ["V", "1b", "1/3", "2/3", 0.8436], ["C", "1c", "2/3", "1/3", 0.4291], ["C", "1c", "2/3", "1/3", 0.9181], ["Sb", "1a", 0, 0, 0.6851], ["Sb", "1b", "1/3", "2/3", 0.1733]], "relaxed_in": "r²SCAN", "starting_structure": "a calculated one, made by putting other elements into a structure from the Materials Project or the Crystallography Open Database and relaxing it with the learned potential PET-OMat"}, "ground_state": {"method": "r²SCAN", "program": "dft", "energy_above_hull_meV_per_atom": 32, "magnetic_order": "none"}, "notes_on_the_results": {"notes": ["By Löwdin's projections, Sb1's p orbital along the axis of Vzz holds 1.37 electrons, and the two across it 1.12 each on average; Sb2's p orbital along the axis of Vzz holds 1.39 electrons, and the two across it 1.11 each on average. These counts move charge from anions to cations, so they compare only between sites with like neighbours, and to about 0.03 electron. In our tests such counts followed large changes of a gradient, but not always those of about 10%.", "At Ti1, Ti2, Ti3, V, C1 and C2, a coarser mesh of k-points may change the gradient by up to a quarter, or by 0.04 × 10²¹ V/m² where it is small."]}, "run_times": {"this_property": ["r²SCAN single point with electric field gradients, 2 runs (8 atoms): 17 s (2,000 k-points) and 29 s (4,375 k-points) on 16 vCPUs (AMD EPYC).", "r²SCAN single point (8 atoms, 900 k-points): 35 s on 4 vCPUs (AMD EPYC).", "Together these used 15 vCPU-minutes."]}}